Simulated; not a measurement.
{"formula": "GdURu2", "space_group": "P4/mmm", "property": "Mössbauer parameters", "of": {"nucleus": "155Gd"}, "method": {"name": "r²SCAN", "program": "dft", "known_error": "In our tests its isomer shifts missed 17 measured ones by 0.02 mm/s on average, of a range of 0.7."}, "notes": ["The parameters are for atoms at rest. Velocities are for the γ ray of 86.5 keV. The coupling is eQVzz, for the ground level's tabulated quadrupole moment Q of +1270 mb (Stone, IAEA, INDC(NDS)-0833, 2021).", "The isomer shift is against a source in SmPd₃, from the density at the nucleus by a straight line that is fitted to the measured shifts of 17 sites. Thirteen of those sites are in closely related silicides, and none is in an oxide. In our tests on three metals, Vzz was 0.4 to 1.6 times the measured one.", "Spin–orbit coupling is left out, which can move the gradients at and beside Gd and U. In our tests it moved some heavy elements' by next to nothing, and Bi's in Bi₂Se₃ by over half.", "The gradients are those of the magnetic state, whose order, uneven filling of the orbitals or slight distortion can give a site a gradient or an asymmetry that the structure's symmetry forbids.", "The remaining notes are on the crystal's structure and ground state.", "A partly filled 5f shell has several states in r²SCAN, and a calculation can end in one that is up to 0.1 eV per atom above the lowest, with another gap and another ranking of the magnetic orders. In our tests, r²SCAN's volumes for metals with moments on uranium ran from 4% too small to 7% too large.", "DFT can miss strong correlation in the 5f bands of uranium, so the real states at the Fermi level may be quite different.", "r²SCAN can give a metal moments that are too large, or that the real one lacks, and can choose the wrong order."], "caution": "The crystal's structure or ground state is in some doubt; see the notes after the results.", "values": {"sites": {"Gd": {"isomer_shift_mm_per_s": 0.1, "quadrupole_coupling_mm_per_s": -2.34, "Vzz_1e21_V_per_m2": -5.33, "asymmetry": 0, "Vzz_axis": "along c"}}}, "structure": {"cell": {"a": 3.348, "c": 7.068}, "sites": [["Gd", "1a", 0, 0, 0], ["U", "1b", 0, 0, 0.5], ["Ru", "2h", 0.5, 0.5, 0.2875]], "relaxed_in": "r²SCAN", "starting_structure": "a calculated one from the Alexandria database"}, "ground_state": {"method": "r²SCAN", "program": "dft", "energy_above_hull_meV_per_atom": 86, "magnetic_order": "ferromagnetic"}, "notes_on_the_results": {"notes": ["No hyperfine field is given, since in our tests at Eu and Gd its contact part was 3 to 8 times the whole measured field.", "The remaining notes are on the crystal's structure and ground state.", "The ground state's moments on uranium are the spins alone, without the orbital moments that spin–orbit coupling brings. The real moments on uranium, and their order, may be quite different, and in many such metals they vanish."]}, "run_times": {"this_property": ["r²SCAN single point with electric field gradients, 2 runs (4 atoms, spin-polarised): 94 s (4,624 k-points) and 3.3 min (12,672 k-points) on 16 vCPUs (Intel Xeon)."]}}